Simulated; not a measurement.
{"formula": "MoS2", "space_group": "R3m", "property": "barrier to an atom's migration", "of": {"atom": "S", "mechanism": "interstitial", "path": "the easiest"}, "method": {"name": "r²SCAN+rVV10 in a supercell, on paths from nudged elastic bands in the learned potential PET-MAD", "program": "The DFT code, with UPET 0.3.1 and ASE 3.30 for the paths", "known_error": "For insulators' own interstitials we have compared only four barriers with measurements, and plain r²SCAN was 0.2 to 0.4 eV too low for F in three fluorites, and 0.06 for Ag in AgBr."}, "notes": ["The barrier is the least energy, above the lowest form of one isolated interstitial, at which the hops that were found join into an endless path. The energy to make the interstitial, its binding to other defects, and zero-point motion are left out.", "The supercell has 48 atoms and repeats every 9.6 Å, with the crystal's lattice held. The supercell is neutral, but its interstitial may pass charge to the crystal's bands, and a real one may be charged.", "The potential's own values, the hops' lengths and the size corrections come from structures that the learned potential PET-MAD relaxed and DFT didn't. The potential was trained on r²SCAN.", "Each energy has its own size correction, for the strain between the defect and its periodic copies, which the potential finds in a cell of 192 atoms.", "An element's sites are numbered in the order in which the structure lists them.", "Fixed settings of the search for hops, unless a run says otherwise: BFGS relaxes the defect's forms to 0.015 eV/Å or for 150 steps, whichever comes first. A band starts with 5 to 9 images between its ends, and has springs of 1 eV/Å² and the improved tangent. FIRE moves it to 0.3 eV/Å or for 25 steps, and then, with its top image climbing and looser limits for the others, to 0.04 eV/Å or for 80 steps. A band that passes a resting place is split there. A top image that hasn't settled is then moved on its own, by BFGS. A hop is given up if its ends relax to other places, if over 0.12 eV/Å is left on its top image, or if an atom jumps over 2.2 Å between images. In a larger cell BFGS relaxes each form and saddle to 0.01 eV/Å or for 110 steps, with a saddle kept from moving along its band. Any band still running 120 minutes into the search is stopped, and so is any relaxation at 180 minutes.", "Fixed settings of DFT's correction of a hop: it takes up to 10 quasi-Newton steps, which start from the potential's force constants and move no atom over 0.2 Å. They end once the next is predicted to change the energy by under 0.02 eV, or 0.06 after the last that is allowed, and that change is added. A saddle whose first forces reach 0.15 eV/Å (rms) is also tested by a step off it, if any step is left."], "caution": "Some of these results are doubtful; see the notes after them.", "structure": {"cell": {"a": 3.175, "c": 18.585}, "sites": [["Mo", "3a", 0, 0, 0], ["S", "3a", 0, 0, 0.2497], ["S", "3a", 0, 0, 0.417]], "relaxed_in": "r²SCAN+rVV10", "starting_structure": "a measured one from the Crystallography Open Database"}, "values": {"barrier_eV": 0.13, "path_crosses_the_crystal": "in the ab plane", "hops_calculated_in_DFT": [{"between": "form A and form B", "length_Å": 1.76, "saddle_above_the_lowest_form_eV": 0.13}], "energy_above_the_lowest_form_eV": {"form A": 0.0, "form B": 0.02}, "neighbours_of_the_moving_atom": {"at_the_limiting_saddle": "1 S at 1.88 Å", "nearest_other_atom_there": "S at 2.57 Å", "nearest_S_there_had_they_not_moved": "1.39 Å"}, "size_correction_in_the_barrier_eV": 0.06, "by_the_learned_potential_alone": {"barrier_eV": 0.3, "energies_along_the_limiting_hop_without_size_correction_eV": [0.0, 0.02, 0.15, 0.24, 0.21, 0.16, 0.13], "limiting_hop_bows_by_Å": 0.0}}, "ground_state": {"method": "r²SCAN+rVV10", "program": "dft", "energy_above_hull_meV_per_atom": 0, "magnetic_order": "none"}, "notes_on_the_results": {"notes": ["As the potential relaxes it, without DFT, the interstitial can rest in several forms. Form A is at (0.33, 0.67, 0.16), with 1 S at 1.87 Å. Form B, which is 0.08 eV higher, is at (0.00, 0.00, 0.18), with 1 S at 1.87 Å. Form C, which is 0.73 eV higher, is a pair of S atoms 1.94 Å apart, in place of one on a site of S2. Form D, which is 0.71 eV higher, is a pair of S atoms 1.96 Å apart, in place of one on a site of S1.", "The interstitial and the saddle were both started with a spin, and ended with none.", "On the potential's interstitial and saddle, r²SCAN+rVV10 found forces of 0.15 eV/Å (rms). Relaxing them in r²SCAN+rVV10 moved atoms by up to 0.68 Å. That took 1 step for the interstitial and 7 steps for the saddle.", "No barrier is given for all three directions, since DFT moves the atoms at the two ends of one hop by over a third of its length in all, so one end may have slid into the other.", "For such a defect a potential can be much farther from DFT than for a simple ion in a salt. To the potential this lattice is squeezed, with a mean pressure of 1.5 GPa, which can shift its own values.", "In the supercell the potential has 0.24 eV for the saddle that limits its own easiest path, and on the same structures, with no atom moved, a second potential, PET-OMat, has 0.03 eV.", "The search follows a limited number of forms and hops, and can miss a lower path. Of 40 candidate hops, 5 were followed to a saddle, and 2 of those proved to be several hops in a row.", "The remaining notes are on the crystal's structure and ground state.", "At its size, the gap in r²SCAN+rVV10 is typically 20 to 40% too narrow, by our tests, and can be under half the real one."]}, "run_times": {"this_property": ["The learned potential PET-MAD, relaxations and nudged elastic bands for an interstitial's hops (49 atoms, at least 5 paths, minima and saddles relaxed again with 193 atoms): 9.4 min on 16 vCPUs (Intel Xeon).", "The learned potential PET-MAD, finite-difference Hessian to precondition DFT's steps, 3 runs (49 atoms): 26 to 27 s each on 4 vCPUs (Intel Xeon), summing to 79 s.", "r²SCAN+rVV10 single point, 12 runs (49 atoms, 1 k-point, spin-polarised): 98 s to 2.0 min each on 4 vCPUs (AMD EPYC), summing to 21 min.", "Together these used 4.0 vCPU-hours."]}}